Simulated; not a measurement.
{"formula": "In2TeO6", "space_group": "P321", "property": "point defect", "of": {"defect": "Nd on In's site", "site": ["In", "3e", 0.3698, 0, 0]}, "method": {"name": "HSE06 supercell at one k-point, with the atoms held where r²SCAN left them after a search in PBEsol, and corrected for its size, with the 4f electrons of Nd held in the core, as many as Nd³⁺ has", "program": "VASP 6.6.1, with our DFT code for the band gap and the permittivities, and pydefect 0.10.1 for the correction", "known_error": "This sort of defect wasn't checked systematically, but donors' levels deeper than 0.1 eV were 0.3 eV from measured ones on average, and anion vacancies' 0.5 eV; any level at which the 4f shell of Nd gains or loses an electron is missing, and so is any charge that needs one."}, "notes": ["An electron that might trap itself beside it wasn't sought.", "The remaining notes are on the crystal's structure and ground state.", "The gap of an oxide of Zn, Cd, In or tetravalent Sn in r²SCAN is often half the real one."], "caution": "Some of these results are doubtful; see the notes after them.", "values": {"stable_charges": null, "transition_levels": null}, "structure": {"cell": {"a": 8.923, "c": 4.845}, "sites": [["In", "3e", 0.3698, 0, 0], ["In", "3f", 0.7065, 0, 0.5], ["Te", "1a", 0, 0, 0], ["Te", "2d", "1/3", "2/3", 0.4913], ["O", "6g", 0.0864, 0.2059, 0.2194], ["O", "6g", 0.1285, 0.5887, 0.2677], ["O", "6g", 0.2206, 0.46, 0.7148]], "relaxed_in": "r²SCAN", "starting_structure": "a calculated one from the Materials Project"}, "ground_state": {"method": "r²SCAN", "program": "our DFT code", "energy_above_hull_meV_per_atom": 0, "magnetic_order": "none"}, "notes_on_the_results": {"notes": ["Charges from +2 to −2 were calculated, in a supercell of 81 atoms whose images lie 10.2 Å apart. There, at one mean-value k-point, away from Γ, VASP relaxed 18 defect structures with PBEsol, and then, with r²SCAN, the best at each charge that the defect held. A relaxation stops, often at its first step in the second functional, once it is predicted to gain under 4 meV more in the first or 8 meV in the second, and that gain is counted. One that runs out of steps may have up to 50 meV left. The size correction (after Kumagai and Oba) uses a static permittivity of 11.3 to 11.7 by axis. Of two sites it is on the one that is lowest at a charge of 0, by 0.69 eV in PBEsol. Its other charges were started only there, and on another site its levels may differ.", "VASP then ran HSE06 on two of the defect's structures and on the perfect cell, with the atoms held. Those are the states that were stable in r²SCAN or might become so, and the hybrid hasn't tested any other charge. The valence-band top is the perfect cell's highest level, moved by r²SCAN's step from its k-point to the true top, and the gap of 3.1 eV is HSE06's by our DFT code. These values leave out spin–orbit coupling, which hardly changes the ground state's gap.", "Its levels in HSE06 aren't settled, since the study in r²SCAN, with self-interaction taken out, traps a hole on it, and the hybrid binds it less than that study does, and by under 0.6 eV if at all, on a structure from that study.", "Counting from the valence-band top, the study from r²SCAN's energies, in the same gap, has (+1/0) at 0.71 eV. That study's energy at a charge of +1 isn't plain r²SCAN's, whose self-interaction tends to spread a carrier. The trapped hole's energy is taken from its orbital, as calculated in the same structure without that carrier. Not all of that study's levels are settled.", "These further numbers aren't settled. By HSE06's own states, at +1 and 0, (+1/0) lies 0.33 eV above the valence-band top.", "The remaining notes are on the crystal's structure and ground state.", "An estimate puts this formula's other structure higher. It rests on a stored DFT result in our DFT code's r²SCAN+rVV10, shifted by a fit to the scale of our DFT code's r²SCAN. Only the shift depends on a structure that a learned potential relaxed."]}, "run_times": {"this_property": ["Our DFT code, r²SCAN single point (27 atoms, 36 k-points): 20 s on 4 vCPUs (Intel Xeon 6975P-C).", "Our DFT code, HSE06 single point with band energies (27 atoms, 36 k-points, bands at 1 k-point): 66 s on 16 vCPUs (AMD EPYC).", "Our DFT code, r²SCAN single point with band energies (27 atoms, 72 k-points, bands at 4 k-points): 27 s on 4 vCPUs (Intel Xeon 6975P-C).", "Our DFT code, r²SCAN DFPT Γ-point phonons, permittivity and Born charges with their ground state (27 atoms, 45 k-points, further k-points of its own for the field's response): 2.2 min on 16 vCPUs (AMD EPYC).", "pydefect, finite-size charge corrections, 21 runs: 1 to 4 s each on 4 vCPUs, summing to 53 s.", "Its runs, timed or not, include those on the perfect crystal, and the semilocal search for the defect's structures."]}}